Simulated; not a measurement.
{"formula": "SrLaCu2Sb2", "space_group": "P-3m1", "property": "electric field gradients and quadrupole couplings", "method": {"name": "r²SCAN+rVV10", "program": "dft", "known_error": "In our tests on 74 crystals, 83 quadrupole couplings of various elements lay typically 10% from the measured ones, and within 25% four times in five, though small ones can be far off."}, "notes": ["The gradients are for atoms at rest. Vzz is the tensor's principal value of largest size. A coupling is the size of eQVzz/h, for the isotope's tabulated quadrupole moment Q (Stone, IAEA, INDC(NDS)-0833, 2021).", "Spin–orbit coupling is left out, which can move the gradients at and beside Sb. In our tests it moved some heavy elements' by next to nothing, and Bi's in Bi₂Se₃ by over half."], "caution": "Some of these results are doubtful; see the notes after them.", "values": {"sites": {"Sr": {"Vzz_1e21_V_per_m2": -1.12, "asymmetry": 0.0, "isotope": "87Sr", "quadrupole_coupling_size_MHz": 8.23, "highest_NQR_line_MHz": 1.37}, "La": {"Vzz_1e21_V_per_m2": 0.68, "asymmetry": 0.0, "isotope": "139La", "quadrupole_coupling_size_MHz": 3.39, "highest_NQR_line_MHz": 0.726}, "Cu": {"Vzz_1e21_V_per_m2": 5.19, "asymmetry": 0.0, "Vzz_axis": "along c", "isotope": "63Cu", "quadrupole_coupling_size_MHz": 27.6, "highest_NQR_line_MHz": 13.8}, "Sb": {"Vzz_1e21_V_per_m2": -5.84, "asymmetry": 0.0, "isotope": "121Sb", "quadrupole_coupling_size_MHz": 76.7, "highest_NQR_line_MHz": 23.0}}}, "structure": {"cell": {"a": 4.429, "c": 8.866}, "sites": [["Sr", "1a", 0, 0, 0], ["La", "1b", 0, 0, 0.5], ["Cu", "2d", "1/3", "2/3", 0.278], ["Sb", "2d", "1/3", "2/3", 0.7481]], "relaxed_in": "r²SCAN+rVV10", "starting_structure": "a calculated one from the Alexandria database"}, "ground_state": {"method": "r²SCAN+rVV10", "program": "dft", "energy_above_hull_meV_per_atom": 49, "magnetic_order": "none"}, "notes_on_the_results": {"notes": ["By Löwdin's projections, Cu's d orbitals hold 9.76 electrons, and dxy + dx²−y² − (dxz + dyz)/2 − dz² is −0.03, with z along the axis of Vzz. These counts move charge from anions to cations, so they compare only between sites with like neighbours, and to about 0.03 electron. A positive imbalance makes Vzz more positive, but uneven p orbitals, which aren't counted, often outweigh it.", "At Sr, La and Sb, a coarser mesh of k-points may change the gradient by up to a quarter, or by 0.04 × 10²¹ V/m² where it is small."]}, "run_times": {"this_property": ["r²SCAN+rVV10 single point with electric field gradients, 2 runs (6 atoms): 10 s (1,372 k-points) and 17 s (3,087 k-points) on 16 vCPUs (AMD EPYC).", "r²SCAN+rVV10 single point (6 atoms, 726 k-points): 26 s on 4 vCPUs (AMD EPYC).", "Together these used 8.9 vCPU-minutes."]}}